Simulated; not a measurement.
{"formula": "Sc2ZrGaC", "space_group": "P4/mmm", "property": "relaxed structure and formation energy", "method": {"name": "r²SCAN", "program": "dft", "known_error": "On alloys and other crystals with few anions or none in our tests, it missed measured formation enthalpies by 0.05 eV per atom and volumes by 1.5% on average. Its competing phases and elements may have used any of our builds. Put on one zero, their energies agreed within 0.13 meV per atom in nine of ten, but about one magnetic run in fifty ended in another state."}, "notes": ["A learned potential took the relaxation's first steps, and DFT finished it. No distortion of lower symmetry was looked for, except any that an order of spins or orbitals brings, so the crystal may be unstable against one.", "The hull is built from a list of measured and predicted phases of these elements, in the same method. Most of those were relaxed by a learned potential and then loosely by DFT, which in a few left the potential's cell as it was.", "In our tests the cohesive energies of 22 transition metals missed by 0.4 eV per atom on average, and a compound carries its elements' errors in proportion.", "The states at the Fermi level are averaged over about 0.1 eV.", "Our list of phases has no other structure of this formula, so none was compared."], "values": {"formation_energy_eV_per_atom": -0.743, "energy_above_hull_meV_per_atom": 41, "cohesive_energy_eV_per_atom": 5.58, "band_gap_eV": 0.0, "states_at_fermi_level_per_eV_per_atom": 0.37, "unenhanced_sommerfeld_coefficient_mJ_per_K2_per_mol_of_atoms": 0.88, "density_g_per_cm3": 4.89, "volume_Å3_per_atom": 17.85, "magnetic_order": "none", "dimensions_of_bonding": 3, "is_polar": false, "nearest_neighbours_Å": {"Sc–C": 2.22, "Zr–C": 2.26, "Zr–Ga": 3.14}, "neighbours": {"Sc": "2 C at 2.22 Å (180° apart), 4 Sc at 3.14 Å, 4 Zr at 3.17 Å and 4 Ga at 3.17 Å", "Zr": "2 C at 2.26 Å (180° apart), 4 Ga at 3.14 Å and 8 Sc at 3.17 Å", "Ga": "4 Zr at 3.14 Å and 8 Sc at 3.17 Å [cuboctahedron]", "C": "4 Sc at 2.22 Å and 2 Zr at 2.26 Å [CSc₄Zr₂ octahedron]"}, "lowest_mixture_of_other_formulas": [{"formula": "Sc3GaC", "space_group": "Pm-3m", "share_of_atoms": 0.667, "formation_energy_eV_per_atom": -0.786, "structure_is_from": "the Materials Project"}, {"formula": "Zr3GaC", "space_group": "Cmcm", "share_of_atoms": 0.333, "formation_energy_eV_per_atom": -0.78, "structure_is_from": "Alexandria"}], "energy_above_that_mixture_meV_per_atom": 41}, "structure": {"cell": {"a": 4.441, "c": 4.524}, "sites": [["Sc", "2e", 0, 0.5, 0.5], ["Zr", "1a", 0, 0, 0], ["Ga", "1c", 0.5, 0.5, 0], ["C", "1b", 0, 0, 0.5]], "relaxed_in": "r²SCAN", "before_relaxation": {"source": "a calculated one from the Alexandria database", "space_group": "P4/mmm", "cell": {"a": 4.457, "c": 4.547}, "sites": [["Sc", "2e", 0, 0.5, 0.5], ["Zr", "1a", 0, 0, 0], ["Ga", "1c", 0.5, 0.5, 0], ["C", "1b", 0, 0, 0.5]]}}, "notes_on_the_results": {"notes": ["The formation energy is relative to hcp Sc (ferromagnetic in r²SCAN, unlike the real metal; the moments lower that metal by about 40 meV per Sc atom), ω-Zr (lower in r²SCAN than its usual form), α-Ga and graphite.", "No lower state came from starting with parallel or opposed spins."]}, "run_times": {"relaxation_and_ground_state": ["The learned potential PET-MAD, first guess at the structure, which DFT may not use (5 atoms): 11 s on 4 vCPUs (AMD EPYC).", "r²SCAN single point, 14 runs: from 6 s (5 atoms, 360 k-points, light settings) to 17 s (10 atoms, 192 k-points, spin-polarised, light settings) on 4 vCPUs (AMD EPYC), summing to 2.2 min.", "r²SCAN relaxation (5 atoms, 400 k-points, 5 steps): 13 s on 4 vCPUs (AMD EPYC).", "r²SCAN single point with band energies (5 atoms, 490 k-points, bands at 224 k-points): 9 s on 4 vCPUs (AMD EPYC).", "Together these used 11 vCPU-minutes."]}}